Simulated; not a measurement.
{"formula": "FeBrO2", "space_group": "P2/c", "property": "orbital make-up of the electronic states", "method": {"name": "r²SCAN+U (U = 2.5 eV on Fe), with Löwdin's projections of the states", "program": "our DFT code", "known_error": "In our tests on eleven compounds of Cr to Ni, VASP's U, which acts on other orbitals than our DFT code's, gave the d states 1 to 9 points more of the valence edge, in one made the lowest empty state another band's, and moved the d states' centre up by up to 0.4 eV and the anion's p down by up to 0.6 in the five where those were compared, while another choice of orbitals often changes a share by 10 to 60% of itself."}, "notes": ["Our DFT code projects the states on free atoms' orbitals, made orthogonal by Löwdin's method, and our own script averages over energy, so counts and shares are approximate.", "A shell's centre is the mean energy of the middle 80% of its filled states, over all its element's atoms, and its marks are the means around their 10% and 90% points. Its count includes its share of the bonds, so a formally empty shell has one too.", "What a shell has below the lowest energy that is counted, as in the 2s bands of N, O and F, is left out, so its count can be short.", "Energies are from the valence-band top, and states are counted down to −12 eV. A shell may have gaps between its marks, so its centre is a mean and needn't be a level. Weight in a distant band can pull a mark far out, and the centre too.", "The U lowers the filled states of the shell that it acts on and raises the empty ones, so these figures depend on its size.", "The shares of the highest filled and the lowest empty state are means over any states that are degenerate with them. Those within 0.3 eV can differ, since a flatter band nearby can outweigh that state.", "The rest of the states lies in shells that aren't named, such as most elements' outer s, or in no orbital, as between the atoms. Most metals' empty p shells aren't projected on, so their neighbours' counts and shares take in part of that weight.", "These states are calculated without spin–orbit coupling, which would split Br 4p.", "The remaining notes are on the crystal's structure and ground state.", "The crystal's structure is within 0.1 Å of space group C2/m.", "In our tests on oxides, the gap in r²SCAN with a U missed measured ones by 0.5 eV on average, and was about as often too wide as too narrow.", "r²SCAN+U can choose the wrong magnetic order, or give one to a crystal that really has none."], "caution": "The crystal's structure or ground state is in some doubt; see the notes after the results.", "values": {"filled_shells": {"Fe 3d": {"electrons_per_atom": 5.6, "centre_eV": -7.69, "lower_mark_eV": -8.8, "upper_mark_eV": -3.8}, "Br 4p": {"electrons_per_atom": 4.6, "centre_eV": -3.32, "lower_mark_eV": -7.0, "upper_mark_eV": -0.9}, "O 2p": {"electrons_per_atom": 5.0, "centre_eV": -4.78, "lower_mark_eV": -7.7, "upper_mark_eV": -2.4}}, "shares_within_0.3_eV_of_the_valence_band_top_percent": {"Br 4p": 87, "O 2p": 8, "Fe 3d": 4, "the rest": 1}, "shares_within_0.3_eV_of_the_conduction_band_bottom_percent": {"Fe 3d": 88, "Br 4p": 6, "O 2p": 4, "the rest": 2}, "shares_of_the_highest_filled_state_percent": {"Br 4p": 91, "O 2p": 9}, "shares_of_the_lowest_empty_state_percent": {"Fe 3d": 86, "Br 4p": 10, "O 2p": 2, "the rest": 2}}, "structure": {"cell": {"a": 6.418, "b": 3.264, "c": 5.567, "beta": 114.56}, "sites": [["Fe", "2e", 0, 0.2461, 0.25], ["Br", "2f", 0.5, 0.2511, 0.25], ["O", "4g", 0.1584, 0.253, 0.9885]], "relaxed_in": "r²SCAN+U (U = 2.5 eV on Fe)", "starting_structure": "a calculated one from the Alexandria database"}, "ground_state": {"method": "r²SCAN+U", "program": "our DFT code", "energy_above_hull_meV_per_atom": 258, "magnetic_order": "antiferromagnetic"}, "notes_on_the_results": {"notes": ["The remaining notes are on the crystal's structure and ground state.", "The crystal's relaxation began in space group R-3m with 4 atoms in the primitive cell, and didn't keep that symmetry.", "The electrons with a U may settle in several states, and this is the lowest that a search found in this cell."]}, "run_times": {"this_property": ["Our DFT code, r²SCAN+U single point with density of states (16 atoms, 150 k-points, 1,100-point k-mesh for the density of states, spin-polarised): 27 s on 16 vCPUs (AMD EPYC)."]}}